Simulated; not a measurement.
{"formula": "KMgScTe3", "space_group": "P2_1/m", "property": "relaxed structure and formation energy", "method": {"name": "r²SCAN+rVV10", "program": "dft"}, "notes": ["A learned potential took the relaxation's first steps, and DFT finished it. No distortion of lower symmetry was looked for, except any that an order of spins or orbitals brings, so the crystal may be unstable against one.", "The values with spin–orbit coupling rest on a further run, with no atom moved. All the others leave it out.", "The hull is built from a list of measured and predicted phases of these elements, in the same method. Most of those were relaxed by a learned potential and then loosely by DFT, which in a few left the potential's cell as it was.", "In our tests the cohesive energies of 22 transition metals missed by 0.4 eV per atom on average, and a compound carries its elements' errors in proportion.", "A label such as Te1 counts that element's sites, in the structure's order.", "The formation energy is relative to bcc K, hcp Mg, hcp Sc (ferromagnetic in r²SCAN+rVV10, unlike the real metal; the moments lower that metal by about 40 meV per Sc atom) and trigonal Te.", "Our list of phases has no other structure of this formula, so none was compared.", "The gap in r²SCAN+rVV10 is typically 20 to 30% too narrow, by our tests.", "With spin–orbit coupling a gap in r²SCAN+rVV10 is usually too narrow, so it needn't be nearer the real one than the gap without."], "values": {"formation_energy_eV_per_atom": -1.293, "energy_above_hull_meV_per_atom": 39, "cohesive_energy_eV_per_atom": 3.7, "band_gap_eV": 1.43, "gap_is_direct": true, "least_direct_gap_eV": 1.43, "density_g_per_cm3": 4.12, "volume_Å3_per_atom": 33.02, "magnetic_order": "none", "formation_energy_with_spin_orbit_eV_per_atom": -1.285, "band_gap_with_spin_orbit_eV": 1.23, "least_direct_gap_with_spin_orbit_eV": 1.23, "dimensions_of_bonding": 3, "is_polar": false, "nearest_neighbours_Å": {"Mg–Te": 2.7, "Sc–Te": 2.86, "K–Te": 3.48}, "neighbours": {"K": "7 Te at 3.48 to 3.75 Å", "Mg": "4 Te (1 at 2.70, 2 at 2.77 and 1 at 2.86 Å) [MgTe₄ tetrahedron, angles 104 to 112°]", "Sc": "6 Te at 2.86 to 3.25 Å [ScTe₆ octahedron, uneven bonds, angles 84 to 95°]", "Te1": "1 Mg at 2.70 Å, 2 Sc at 2.98 Å and 3 K (2 at 3.61 and 1 at 3.62 Å)", "Te2": "3 Sc (1 at 2.86 and 2 at 2.94 Å) and 2 K at 3.48 Å", "Te3": "3 Mg (2 at 2.77 and 1 at 2.86 Å), 1 Sc at 3.25 Å and 2 K at 3.75 Å"}, "shortest_distances_of_other_pairs_Å": {"Mg–Mg": 3.22, "Mg–Sc": 3.64}, "lowest_mixture_of_other_formulas": [{"formula": "KScTe2", "space_group": "R-3m", "share_of_atoms": 0.667, "formation_energy_eV_per_atom": -1.485, "structure_is_by_analogy": true}, {"formula": "MgTe", "space_group": "P6_3mc", "share_of_atoms": 0.333, "formation_energy_eV_per_atom": -1.029, "structure_is_from": "the Materials Project"}], "energy_above_that_mixture_meV_per_atom": 39}, "structure": {"cell": {"a": 9.206, "b": 4.347, "c": 10.407, "beta": 107.96}, "sites": [["K", "2e", 0.2133, 0.25, 0.243], ["Mg", "2e", 0.0858, 0.25, 0.612], ["Sc", "2e", 0.6685, 0.25, 0.131], ["Te", "2e", 0.1137, 0.25, 0.8784], ["Te", "2e", 0.5359, 0.25, 0.8433], ["Te", "2e", 0.7693, 0.25, 0.4586]], "relaxed_in": "r²SCAN+rVV10", "before_relaxation": {"source": "a calculated one from the Alexandria database", "space_group": "P2_1/m", "cell": {"a": 9.412, "b": 4.379, "c": 10.641, "beta": 109.31}, "sites": [["K", "2e", 0.2133, 0.25, 0.2397], ["Mg", "2e", 0.0867, 0.25, 0.612], ["Sc", "2e", 0.6675, 0.25, 0.131], ["Te", "2e", 0.1177, 0.25, 0.8762], ["Te", "2e", 0.5334, 0.25, 0.8454], ["Te", "2e", 0.7706, 0.25, 0.4562]]}}, "notes_on_the_results": {"notes": ["Through its 4 Te, Mg shares edges with 2 Mg and 2 Sc, and corners with 2 Mg (Mg–Te–Mg 104°) and 1 Sc. Through its 6 Te, Sc shares edges with 2 Mg and 4 Sc, and a corner with 1 Mg. That count leaves out K.", "No moments survive from a start with parallel spins.", "The band gap is direct, at Γ."], "on_the_method": {"known_error": "On compounds with a large volume per atom in our tests, it missed measured formation enthalpies by 0.06 eV per atom and volumes by 1.7% on average. Its competing phases and elements may have used any of our builds. Put on one zero, their energies agreed within 0.13 meV per atom in nine of ten, but about one magnetic run in fifty ended in another state."}}, "run_times": {"relaxation_and_ground_state": ["The learned potential PET-MAD, first guess at the structure, which DFT may not use (12 atoms): 10 s on 4 vCPUs (Intel Xeon).", "r²SCAN+rVV10 single point, 2 runs (12 atoms): 9 s (18 k-points) and 28 s (24 k-points, spin-polarised) on 4 vCPUs (Intel Xeon).", "r²SCAN+rVV10 single point (12 atoms, 100 k-points): 15 s on 16 vCPUs (Intel Xeon).", "r²SCAN+rVV10 relaxation (12 atoms, 24 k-points, 5 steps): 10 s on 16 vCPUs (Intel Xeon).", "r²SCAN+rVV10 single point with band energies (12 atoms, 24 k-points, bands at 68 k-points): 6 s on 16 vCPUs (AMD EPYC).", "r²SCAN+rVV10 single point with band energies (12 atoms, 24 k-points, bands at 5 k-points): 16 s on 4 vCPUs (Intel Xeon).", "r²SCAN+rVV10+SOC single point with band energies, 2 runs (12 atoms, 18 k-points): 20 s (bands at 12 k-points) and 31 s (with a search for the band edges over many further k-points) on 16 vCPUs (Intel Xeon).", "Together these used 26 vCPU-minutes."]}}